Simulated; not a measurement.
{"formula": "CeB6", "space_group": "Pm-3m", "property": "the elastic constants, and the bulk, shear and Young's moduli", "method": {"name": "small strains, starting from the crystal as relaxed in vdW-DF2", "program": "VASP 6.6.1", "run_in": "vdW-DF2", "as_run": ["VASP strained the relaxed crystal, in vdW-DF2."], "in_general": "The cell is strained slightly along each independent direction, its atoms are relaxed, and the elastic constants are read from the stresses, in the ground state's own method and magnetic order. The moduli are Hill's means for a dense polycrystal at 0 K. They say how a perfect crystal gives at first, and nothing of when it yields or breaks. Our DFT code, VASP or ABINIT gives the forces and stresses, and our own scripts fit the constants to them. Outside our DFT code they also relax the atoms, and they correct VASP's stress for its cutoff."}, "notes": ["VASP strained the relaxed crystal, in vdW-DF2."], "structure": {"cell": {"a": 4.168}, "sites": [["Ce", "1a", 0, 0, 0], ["B", "6f", 0.1995, 0.5, 0.5]], "relaxed_in": "vdW-DF2", "starting_structure": "a measured one from the Crystallography Open Database"}, "values": {"bulk_modulus_in_GPa": 159, "shear_modulus_in_GPa": 125, "Young's_modulus_in_GPa": 297}, "notes_on_the_results": {"notes": ["Elastic constants in GPa (atoms relaxed under strains of about 2%, averaged over magnetic domains): C₁₁ = 440, C₁₂ = 18.3, C₄₄ = 86.8.", "A polycrystal, by Hill's mean: bulk modulus 159 GPa, shear modulus 125 GPa, Young's modulus 297 GPa, Poisson's ratio 0.19."]}, "run_times": {"this_calculation": ["The learned potential PET-OMat, finite-difference Hessian to precondition DFT's relaxation, 5 runs (14 atoms): 9 to 10 s each on 4 vCPUs (AMD EPYC), summing to 47 s.", "VASP, vdW-DF2 relaxation in a fixed cell for the elastic constants, 5 runs (14 atoms, 1,372 k-points, spin-polarised): from 7.8 min (2 steps) to 63 min (3 steps) on 16 vCPUs, summing to 2.6 h.", "Together these used 42 vCPU-hours."]}}